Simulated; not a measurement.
{"material": "amorphous SiO₂/largely crystalline HfO₂ with an oxide layer of Pr, at 3.6×10¹⁴ cations/cm²", "family": "thinner and thicker dipole layers between amorphous silica and largely crystalline hafnia", "design": {"dopant": "Pr", "codopant": null, "share": 50, "cations": 4}, "added_cations_1e14_per_cm2": {"Pr": 3.63}, "method": "Learned potentials made this structure. NEP89 quenched the two films, and PET-MAD relaxed them, and then, with every mass set to 25 u, melted the middle of the stack at 5000 K, held it at 3200 K for 4.5 ps, cooled it to 1400 K in 9 ps and then to 100 K, and relaxed it. r²SCAN in our DFT code at 500 eV (PAW, Γ point, dipole correction) then relaxed it for up to 12 steps, towards 0.12 eV/Å. Atoms tagged 0 stayed where the potentials put them, and those tagged 2 moved as one body. The undoped stacks' and crystalline oxides' values were calculated beforehand in our DFT code, with the same PAW files. A threshold shift is the vacuum step of a blank, which is the same stack with a layer of HfO₂, less this stack's. The learned potential is poor for open 4f shells, so it melted La in place of Pr, and only the DFT relaxation tells the two apart. There Pr is trivalent, with its 4f electrons held in the core, so their levels are left out of the gap. The blank's layer has as many cations as this one. What HSE06 adds to the blank is taken from a blank with eight. No cell was tested for whether bonds still join the silica to the hafnia.", "check_against_measurements": "At this dose the method failed its check. With La, Al and Y, mean shifts from the blank were 0.165 V off, where predicting no shift gives 0.166, though the three came out in the measured order. From the stack with no layer, which wasn't the check's zero, they were 0.05 V off. The measured values were interpolated or scaled from other doses, and the other elements and quantities are unchecked at this one. No measured shift was compared for Pr.", "limits": "There is no silicon channel, gate metal or fixed charge, and the layer was put at the interface by hand. The potentials have no explicit long-range electrostatics. PET-MAD's energies favour large dipoles more than r²SCAN's do, so it probably exaggerates differences between layers. The slab's free faces can set its gap. The melt's height is fixed by an assumed volume for each oxide, which the added thickness mostly repeats.", "note": "This is one small glass. Its step scatters from glass to glass by 0.6 to 1.2 V, depending on the layer, so only the mean of many is a prediction. A state's shares are as our DFT code divides it among the atoms, and another division would give other shares.", "caution": "Some of these results are doubtful; see the notes after them.", "zero_of_the_shifts": "The blank only adds HfO₂ to HfO₂, which should shift nothing, yet its vacuum step lies 0.21 ± 0.05 V from that of the stack with no layer, for an unknown cause. So the zero of these shifts is unsure by about that much, and those from the blank were mostly more negative than the measured ones.", "threshold_shift_of_all_cells_V": {"mean": -0.309, "standard_error": 0.072, "cells": 127, "mean_from_the_stack_with_no_layer": -0.095}, "r2SCAN": {"vacuum_step_hafnia_less_silica_eV": -1.416, "slab_gap_eV": 4.093, "highest_filled_state_shares": {"O": 0.94, "Si": 0.03, "Hf": 0.0, "Pr": 0.02}, "lowest_empty_state_shares": {"O": 0.42, "Si": 0.0, "Hf": 0.57, "Pr": 0.02}, "threshold_shift_V": -0.222, "largest_force_left_eV_per_angstrom": 0.443, "dopants": {"Pr": {"effective_coordination_number": 5.33, "oxygen_bond_angstrom": 2.435, "share_of_its_oxygens_on_Si": 0.6, "share_of_its_oxygens_on_Hf": 0.55}}, "Si_O_Si_bridges": 43, "oxygens_on_one_Si": 10, "O_O_bonds": 0}, "HSE06_on_that_structure": {"vacuum_step_hafnia_less_silica_eV": -1.543, "slab_gap_eV": 5.154}, "structure_from_the_learned_potentials": {"cell_angstrom": [10.5, 10.5, 28.0], "elements": "O O Si O Si O Si O O O O Si O Si O O Si O O O O O O Si O O O O Si O O O Si Si Si O O Si O O Si O Si O O Si Si O O Si O Si Si O Si Si O O O O O O O O O O O Si O O Si Si O O Hf Hf O O O Hf Hf O O O O Hf Hf O Hf O Hf Hf O O O O O O O Hf Hf O O O O O O O O O Hf Hf O O O Hf Hf O O Hf O Hf O O O O Hf O Hf Hf O Hf Hf O O O O O Hf O Hf O O O Pr Pr O O Pr O O Pr O O", "tags": "0000110011101101010100000011000010000101101100111010111101000110010010101112212211121221222121112122111121111221121212222122211122211222121212211111111111", "positions_angstrom": [[2.664, 7.051, 7.505], [5.564, 3.476, 7.977], [6.219, 0.589, 7.007], [2.446, 10.055, 8.917], [4.16, 4.382, 11.773], [5.72, 0.034, 10.049], [6.163, 3.412, 6.476], [1.375, 8.033, 5.473], [6.479, 0.063, 12.576], [6.613, 6.674, 10.021], [8.886, 1.282, 13.025], [8.824, 4.387, 7.294], [5.02, 5.771, 11.862], [7.774, 0.888, 11.911], [7.292, 1.156, 8.119], [1.103, 7.76, 9.975], [5.41, 6.345, 5.983], [4.034, 7.139, 9.835], [6.736, 7.254, 5.674], [0.912, 3.137, 12.597], [0.376, 8.959, 7.724], [8.032, 5.595, 7.974], [9.531, 3.603, 8.535], [0.558, 3.048, 8.557], [3.46, 4.846, 8.555], [6.916, 9.828, 6.272], [4.249, 3.608, 13.167], [7.148, 2.049, 10.9], [0.179, 8.973, 6.126], [4.008, 6.889, 5.289], [3.392, 2.081, 8.577], [5.607, 4.732, 5.659], [1.2, 4.051, 11.319], [7.649, 8.38, 6.464], [3.836, 6.4, 8.432], [9.908, 4.815, 6.154], [5.872, 1.86, 6.01], [8.465, 1.697, 14.647], [5.21, 6.528, 7.581], [9.243, 2.97, 15.213], [10.034, 7.953, 13.82], [7.77, 8.082, 8.075], [5.286, 7.007, 10.865], [9.115, 7.046, 10.054], [9.162, 8.438, 5.827], [3.307, 0.58, 7.954], [7.89, 6.814, 9.051], [8.589, 8.602, 16.96], [0.252, 5.264, 10.814], [0.934, 4.253, 6.048], [2.602, 4.854, 11.582], [4.21, 3.451, 8.841], [7.107, 0.85, 9.714], [3.912, 0.197, 12.08], [1.031, 9.261, 9.238], [5.239, 10.025, 11.522], [0.987, 2.714, 5.427], [4.56, 3.506, 10.444], [1.383, 4.032, 7.578], [1.86, 5.415, 5.415], [4.829, 0.07, 7.703], [1.173, 2.987, 10.046], [0.449, 10.195, 10.414], [2.594, 0.757, 6.5], [7.766, 3.491, 6.495], [8.246, 0.001, 10.596], [0.278, 0.039, 5.619], [2.464, 6.873, 5.885], [5.358, 8.41, 11.67], [0.528, 1.597, 7.808], [0.024, 6.871, 10.818], [1.073, 1.298, 6.278], [4.438, 9.997, 15.342], [10.343, 6.926, 15.098], [6.954, 5.109, 18.457], [2.505, 8.69, 22.291], [1.035, 8.692, 20.897], [0.337, 10.321, 19.108], [9.006, 8.701, 20.69], [2.507, 1.688, 22.29], [7.155, 8.644, 18.75], [8.026, 0.082, 18.433], [5.482, 1.453, 17.084], [1.359, 10.441, 22.711], [5.811, 5.556, 16.988], [2.506, 5.186, 22.288], [10.423, 3.439, 21.175], [0.253, 3.521, 19.042], [7.76, 5.191, 22.275], [3.804, 6.938, 22.66], [5.169, 6.94, 21.185], [1.606, 1.786, 18.791], [3.803, 10.439, 22.666], [8.015, 3.066, 18.116], [8.478, 8.347, 13.836], [5.593, 10.337, 19.133], [9.006, 1.69, 20.693], [6.874, 1.566, 14.652], [1.038, 5.188, 20.892], [5.167, 10.44, 21.187], [1.888, 5.081, 18.495], [5.872, 8.612, 17.151], [8.074, 6.886, 18.723], [0.55, 5.071, 16.916], [3.752, 8.694, 20.705], [2.82, 6.88, 18.91], [0.313, 7.107, 18.813], [2.709, 7.489, 14.512], [2.299, 0.6, 14.348], [6.281, 8.691, 20.891], [5.17, 3.439, 21.184], [9.684, 3.504, 17.124], [5.726, 3.497, 19.138], [6.284, 1.688, 20.898], [3.037, 5.527, 16.784], [10.425, 6.94, 21.173], [1.8, 8.678, 18.66], [9.056, 6.943, 22.643], [6.613, 10.438, 22.709], [7.758, 8.691, 22.276], [9.009, 5.192, 20.69], [2.242, 9.265, 15.201], [1.359, 3.44, 22.711], [9.055, 10.443, 22.653], [3.755, 1.687, 20.704], [0.794, 9.061, 16.851], [9.73, 10.363, 17.326], [8.939, 0.39, 15.523], [7.761, 1.689, 22.28], [10.421, 10.443, 21.178], [3.804, 3.435, 22.66], [4.517, 10.247, 17.373], [6.616, 1.742, 18.669], [6.284, 5.191, 20.89], [6.614, 3.443, 22.706], [1.362, 6.937, 22.706], [3.211, 8.558, 17.089], [9.054, 3.442, 22.646], [9.619, 6.841, 17.168], [3.755, 5.186, 20.704], [4.398, 6.867, 17.489], [1.037, 1.691, 20.895], [6.615, 6.942, 22.704], [8.516, 5.209, 17.003], [1.055, 0.715, 12.344], [4.503, 1.521, 14.035], [0.289, 1.669, 17.225], [5.579, 6.966, 19.132], [1.894, 5.53, 14.768], [2.778, 0.17, 18.348], [0.537, 9.244, 13.947], [7.016, 9.421, 15.051], [2.749, 3.304, 18.44], [10.463, 7.226, 12.41]]}, "structure_after_r2SCAN": {"cell_angstrom": [10.5, 10.5, 28.0], "elements": "O O Si O Si O Si O O O O Si O Si O O Si O O O O O O Si O O O O Si O O O Si Si Si O O Si O O Si O Si O O Si Si O O Si O Si Si O Si Si O O O O O O O O O O O Si O O Si Si O O Hf Hf O O O Hf Hf O O O O Hf Hf O Hf O Hf Hf O O O O O O O Hf Hf O O O O O O O O O Hf Hf O O O Hf Hf O O Hf O Hf O O O O Hf O Hf Hf O Hf Hf O O O O O Hf O Hf O O O Pr Pr O O Pr O O Pr O O", "tags": "0000110011101101010100000011000010000101101100111010111101000110010010101112212211121221222121112122111121111221121212222122211122211222121212211111111111", "positions_angstrom": [[2.664, 7.051, 7.505], [5.564, 3.476, 7.977], [6.219, 0.589, 7.007], [2.446, 10.055, 8.917], [4.147, 4.394, 11.731], [5.83, -0.166, 9.986], [6.163, 3.412, 6.476], [1.375, 8.033, 5.473], [6.71, -0.121, 12.48], [6.655, 6.694, 10.042], [9.17, 1.154, 12.751], [8.824, 4.387, 7.294], [5.076, 5.723, 11.848], [7.923, 0.801, 11.779], [7.292, 1.156, 8.119], [1.208, 7.7, 9.798], [5.41, 6.345, 5.983], [4.063, 7.124, 9.839], [6.736, 7.254, 5.674], [0.964, 3.36, 12.573], [0.376, 8.959, 7.724], [8.032, 5.595, 7.974], [9.531, 3.603, 8.535], [0.558, 3.048, 8.557], [3.46, 4.846, 8.555], [6.916, 9.828, 6.272], [4.039, 3.688, 13.165], [7.164, 1.934, 10.843], [0.179, 8.973, 6.126], [4.008, 6.889, 5.289], [3.392, 2.081, 8.577], [5.607, 4.732, 5.659], [1.24, 4.088, 11.183], [7.649, 8.38, 6.464], [3.836, 6.4, 8.432], [9.908, 4.815, 6.154], [5.872, 1.86, 6.01], [8.596, 1.739, 14.255], [5.21, 6.528, 7.581], [9.553, 2.882, 14.78], [10.246, 7.848, 13.475], [7.77, 8.082, 8.075], [5.31, 6.984, 10.868], [9.174, 7.054, 9.991], [9.162, 8.438, 5.827], [3.307, 0.58, 7.954], [7.908, 6.818, 9.044], [8.804, 8.435, 16.453], [0.322, 5.193, 10.45], [0.934, 4.253, 6.048], [2.626, 4.938, 11.428], [4.21, 3.451, 8.841], [7.149, 0.744, 9.66], [4.142, 0.322, 12.018], [1.056, 9.242, 9.217], [5.365, 9.965, 11.499], [0.987, 2.714, 5.427], [4.558, 3.473, 10.45], [1.383, 4.032, 7.578], [1.86, 5.415, 5.415], [4.829, 0.07, 7.703], [1.199, 2.886, 10.044], [0.496, 10.101, 10.446], [2.594, 0.757, 6.5], [7.766, 3.491, 6.495], [8.365, -0.051, 10.437], [0.278, 0.039, 5.619], [2.464, 6.873, 5.885], [5.346, 8.355, 11.733], [0.528, 1.597, 7.808], [0.139, 6.797, 10.592], [1.073, 1.298, 6.278], [4.682, 9.797, 14.823], [10.54, 6.816, 14.732], [7.175, 4.93, 17.917], [2.788, 8.488, 21.734], [1.318, 8.491, 20.34], [0.562, 10.136, 18.564], [9.289, 8.499, 20.133], [2.79, 1.486, 21.733], [7.41, 8.462, 18.226], [8.276, -0.12, 17.987], [5.75, 1.204, 16.451], [1.642, 10.239, 22.154], [6.074, 5.359, 16.418], [2.789, 4.984, 21.731], [10.706, 3.237, 20.618], [0.555, 3.316, 18.515], [8.043, 4.99, 21.718], [4.087, 6.737, 22.104], [5.452, 6.738, 20.628], [1.843, 1.562, 18.224], [4.086, 10.237, 22.109], [8.264, 2.833, 17.581], [8.689, 8.177, 13.36], [5.831, 10.147, 18.575], [9.289, 1.488, 20.136], [7.063, 2.001, 13.948], [1.321, 4.987, 20.335], [5.45, 10.238, 20.63], [2.183, 4.849, 17.939], [6.1, 8.39, 16.632], [8.301, 6.707, 18.222], [0.796, 4.911, 16.422], [4.035, 8.492, 20.148], [3.068, 6.665, 18.364], [0.549, 6.93, 18.337], [2.878, 7.373, 13.961], [2.459, 0.571, 14.18], [6.564, 8.489, 20.334], [5.453, 3.237, 20.627], [9.956, 3.344, 16.66], [5.961, 3.285, 18.571], [6.567, 1.486, 20.341], [3.302, 5.291, 16.243], [10.708, 6.738, 20.616], [2.028, 8.466, 18.136], [9.34, 6.742, 22.086], [6.896, 10.236, 22.152], [8.041, 8.49, 21.719], [9.292, 4.99, 20.133], [2.481, 9.1, 14.737], [1.642, 3.238, 22.154], [9.338, 10.241, 22.096], [4.038, 1.485, 20.147], [1.015, 8.879, 16.37], [9.935, 10.195, 16.8], [8.773, 0.401, 15.213], [8.044, 1.487, 21.724], [10.704, 10.241, 20.621], [4.087, 3.234, 22.103], [4.744, 10.008, 16.849], [6.853, 1.544, 18.094], [6.567, 4.99, 20.333], [6.897, 3.242, 22.149], [1.645, 6.736, 22.149], [3.45, 8.349, 16.57], [9.337, 3.24, 22.089], [9.858, 6.658, 16.702], [4.038, 4.984, 20.147], [4.625, 6.637, 16.926], [1.32, 1.489, 20.339], [6.898, 6.74, 22.147], [8.765, 5.018, 16.546], [1.148, 0.812, 12.259], [4.711, 1.588, 13.967], [0.507, 1.466, 16.686], [5.805, 6.72, 18.578], [2.052, 5.318, 14.206], [3.022, -0.046, 17.831], [0.684, 9.192, 13.609], [7.191, 9.159, 14.608], [3.01, 3.049, 17.816], [10.775, 6.994, 12.194]]}, "notes_on_the_results": {"known_limit": "Where our DFT code holds a lanthanide's 4f shell in the core, it uses pslibrary's PAW files with an added f projector. That projector was set by agreement with VASP, so a repeat in VASP isn't wholly independent. "}, "run_times": ["melt and quench of 2 cells with the learned potential PET-MAD, 64 runs (154 atoms): 2,975 to 7,373 s each on 4 vCPUs (AMD EPYC, Intel Xeon).", "r²SCAN relaxation in our DFT code, 128 runs (154 atoms): 126 to 710 s each on 16 vCPUs (AMD EPYC, Intel Xeon).", "HSE06 single point in our DFT code, 4 runs (154 atoms): 412 to 942 s each on 16 vCPUs (AMD EPYC, Intel Xeon)."]}